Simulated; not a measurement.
{"formula": "Sr8Ag2P", "space_group": "C2/m", "property": "magnetic ground state among collinear orders", "method": {"name": "r²SCAN+rVV10", "program": "dft", "known_error": "On metals with no moment on V to Ni or in an f shell in our tests, it told rightly whether a magnet has a net moment or is an antiferromagnet in 4 of 7, gave moments to 7 of 18 that have no magnetic order, and made weak magnets' moments several times too large. Its competing phases and elements may have used any of our builds. Put on one zero, their energies agreed within 0.13 meV per atom in nine of ten, but about one magnetic run in fifty ended in another state."}, "notes": ["The moments are spins alone, and a site's is that within a sphere whose radius is about 0.4 of its atom's shortest bond."], "caution": "Some of these results are doubtful; see the notes after them.", "values": {"magnetic_order": "ferromagnetic", "kind_of_order_is_decided_in_this_method": false, "net_moment_μB_per_formula_unit": 0.89, "magnetisation_T": 0.021, "site_moments_μB": {"P": 0.03}, "spin_polarisation_at_fermi_level_percent": -19, "list_of_orders": [{"order": "parallel spins", "energy_meV_per_magnetic_atom": 0}, {"order": "no moments", "energy_meV_per_magnetic_atom": 24}]}, "structure": {"cell": {"a": 14.708, "b": 8.03, "c": 8.296, "beta": 90.51}, "sites": [["Sr", "4i", 0.1976, 0, 0.1099], ["Sr", "4i", 0.2964, 0, 0.6011], ["Sr", "8j", 0.0407, 0.2504, 0.7516], ["Ag", "4i", 0.0943, 0, 0.4578], ["P", "2a", 0, 0, 0]], "relaxed_in": "r²SCAN+rVV10", "starting_structure": "a calculated one from the Alexandria database"}, "ground_state": {"method": "r²SCAN+rVV10", "program": "dft", "energy_above_hull_meV_per_atom": 90}, "notes_on_the_results": {"notes": ["By their coarse meshes of k-points, the list's energies can be several meV off.", "The polarisation is averaged over about 0.1 eV, and is negative since it favours the minority spin.", "The magnetic order is undecided, since no order with opposed spins was tried. The values are for parallel spins. DFT often gives a metal weak moments that the real one lacks, so this one's may not be real.", "This is the lowest state found from two collinear starts. The list's distances and energies, per magnetic atom, are from rougher runs with fewer k-points, on the structure relaxed from parallel spins. With the two compared states relaxed and with the full k-points, the best other state lies 22 meV per magnetic atom higher. Most of the moment lies outside the spheres of the atoms that count as magnetic, so these energies aren't couplings between those atoms' spins. The atoms that count as magnetic here are half of the Sr and all of the P."]}}